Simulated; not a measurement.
{"formula": "LiAlGe", "space_group": "F-43m", "property": "point defect", "of": {"defect": "Ge vacancy"}, "method": {"name": "DD-RSH-CAM supercell at one k-point, with the atoms held where r²SCAN left them after a search in PBEsol, and corrected for its size", "program": "VASP 6.6.1, with our DFT code for the band gap and the permittivities, our DFT code for the step to the valence-band top, and pydefect 0.10.1 for the correction", "known_error": "Seven anion vacancies' levels were 0.2 eV from measured ones on average. Any check of this hybrid's levels against measurement, here or in the notes, used r²SCAN's step from the supercell's highest filled level to the valence-band top. None was repeated with the hybrid's own step, which is used here. That step is calculated in our DFT code, and is taken to be the same in VASP."}, "caution": "Some of these results are doubtful; see the notes after them.", "values": {"host_band_gap_eV": 0.36, "stable_charges": [1, 0], "further_charges_may_be_stable": true, "transition_levels": [{"charges": "+1/0", "above_valence_band_eV": 0.08, "below_conduction_band_eV": 0.28}]}, "structure": {"cell": {"a": 5.968}, "sites": [["Li", "4a", 0, 0, 0], ["Al", "4b", 0.5, 0.5, 0.5], ["Ge", "4c", 0.25, 0.25, 0.25]], "relaxed_in": "r²SCAN", "starting_structure": "a measured one from the Crystallography Open Database"}, "ground_state": {"method": "r²SCAN", "program": "our DFT code", "energy_above_hull_meV_per_atom": 0, "magnetic_order": "none"}, "notes_on_the_results": {"notes": ["Charges from +4 to 0 were calculated, in a supercell of 48 atoms whose images lie 10.3 Å apart. There, at one mean-value k-point, away from Γ, VASP relaxed 13 defect structures with PBEsol, and then, with r²SCAN, the best at each charge that the defect held. A relaxation stops, often at its first step in the second functional, once it is predicted to gain under 4 meV more in the first or 8 meV in the second, and that gain is counted. One that runs out of steps may have up to 50 meV left. The size correction (after Kumagai and Oba) uses a static permittivity of 16.9.", "VASP then ran DD-RSH-CAM on three of the defect's structures and on the perfect cell, with the atoms held. Those are the states that were stable in r²SCAN or might become so, and the hybrid hasn't tested any other charge. The valence-band top is the perfect cell's highest level, moved by DD-RSH-CAM's own step from its k-point to the true top, and the gap of 0.4 eV is DD-RSH-CAM's by our DFT code. The step from the perfect cell's highest filled level to the valence-band top is 0.89 eV, by two DD-RSH-CAM runs in our DFT code on r²SCAN's structures: the perfect supercell at its one k-point, and the crystal's own cell on a k-mesh. Having only one k-point shifts that level, usually downwards through the exact exchange, and counting the step from it cancels that error. DD-RSH-CAM's share of exact exchange falls from 100% at short range to 7% at long range, which is the inverse of the crystal's electronic permittivity, and is half way between at 0.4 Å.", "As the Fermi level rises through the gap, the defect's charge goes from +1 to 0. (+1/0) lies 0.08 eV above the valence-band top and 0.28 eV below the conduction-band bottom. No negative state was found to be stable in the gap.", "Counting from the valence-band top, the study from r²SCAN's energies, in HSE06's gap of 0.4 eV, has (+1/0) at 0.22 eV. That puts (+1/0) 0.20 eV below HSE06's conduction-band bottom.", "At a charge of +1, with one unpaired electron, its 4 nearest Li (at first 2.58 Å away) move about 0.35 Å inwards, and its 4 nearest Al (at first 2.58 Å away) move about 0.2 Å outwards. At a charge of 0, its 4 nearest Li (at first 2.58 Å away) move about 0.35 Å inwards, and its 4 nearest Al (at first 2.58 Å away) move about 0.1 Å outwards.", "No run was made at a negative charge, since the search stops where PBEsol shows no level of the defect's own for more electrons, so such a state isn't ruled out.", "In r²SCAN another spin lay about as low at a charge of 0. The hybrid wasn't run with that spin, so such a charge may be more stable than it seems here.", "The level (+1/0) lies so near the valence-band top that the charge +1 may not be stable.", "The remaining notes are on the crystal's structure and ground state.", "Learned potentials relaxed some other structures of this formula and put them higher, and DFT didn't calculate them, so one may still be lower.", "In r²SCAN, a gap as narrow as this crystal's is often half the real one, or less."]}, "run_times": {"this_property": ["Our DFT code, r²SCAN DFPT permittivity and Born charges with their ground state (3 atoms, 7×7×7 k-mesh, 10×10×10 k-mesh for the density and further k-points of its own for the field's response): 22 s on 4 vCPUs (AMD EPYC).", "Our DFT code, RPA@r²SCAN dielectric matrix at one q-point with its ground state (3 atoms, 2×2×2 k-mesh, 477 empty bands, 150 eV screening cutoff): 3 s on 4 vCPUs (Intel Xeon).", "Our DFT code, DD-RSH-CAM single point (3 atoms, 7×7×7 k-mesh): 10 s on 16 vCPUs (AMD EPYC).", "Our DFT code, DD-RSH-CAM's screened stand-in single point with band energies (3 atoms, 7×7×7 k-mesh, bands at 2 k-points): 17 s on 16 vCPUs (AMD EPYC).", "Our DFT code, r²SCAN single point (3 atoms, 6×6×6 k-mesh): 4 s on 4 vCPUs (AMD EPYC).", "Our DFT code, HSE06 single point with band energies (3 atoms, 7×7×7 k-mesh, bands at 2 k-points): 19 s on 16 vCPUs (AMD EPYC).", "Our DFT code, r²SCAN single point with band energies (3 atoms, 7×7×7 k-mesh, bands at 4 k-points): 5 s on 4 vCPUs (AMD EPYC).", "Our DFT code, r²SCAN DFPT Γ-point phonons, permittivity and Born charges with their ground state (3 atoms, 7×7×7 k-mesh, 10×10×10 k-mesh for the density and further k-points of its own for the field's response): 20 s on 4 vCPUs (AMD EPYC).", "pydefect, finite-size charge corrections, 13 runs: 2 s each on 4 vCPUs (AMD EPYC), summing to 26 s.", "Our DFT code, DD-RSH-CAM single point of the perfect supercell for the step to the valence-band top (48 atoms, 1 k-point): 9 s on 16 vCPUs (Intel Xeon).", "Our DFT code, DD-RSH-CAM single point with band edges for the step to the valence-band top (3 atoms, 441 k-points): 10 s on 16 vCPUs (Intel Xeon).", "Its runs, timed or not, include those on the perfect crystal, and the semilocal search for the defect's structures."]}}